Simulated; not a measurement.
{"formula": "Ag2SnTe2Se", "space_group": "Cmc2_1", "property": "point defect", "of": {"defect": "Te on Se's site"}, "method": {"name": "r²SCAN+rVV10 supercell at one k-point, searched from several starting structures in PBEsol, corrected for its size, and set against HSE06's band edges", "program": "VASP 6.6.1, with our DFT code for the band edges and the permittivity, and pydefect 0.10.1 for the correction"}, "notes": ["An electron that might trap itself beside it wasn't sought. Only the nearest neighbours are listed, so longer bonds may be left out.", "The remaining notes are on the crystal's structure and ground state.", "The ground state's two gaps alone don't show whether spin–orbit coupling has inverted the bands.", "r²SCAN+rVV10 puts Cu's and Ag's filled d levels too high, so such a compound's gap is typically 0.6 to 1.1 eV too narrow, and can close."], "caution": "Some of these results are doubtful; see the notes after them.", "values": {"stable_charges": null, "transition_levels": null, "formation_energy_with_fermi_level_at_valence_band_top_eV": null, "formation_energy_with_fermi_level_in_mid_gap_eV": null}, "structure": {"cell": {"a": 13.449, "b": 7.629, "c": 7.246}, "sites": [["Ag", "8b", 0.1559, 0.1683, 0], ["Sn", "4a", 0, 0.3402, 0.494], ["Te", "8b", 0.1681, 0.1746, 0.379], ["Se", "4a", 0, 0.3385, 0.8631]], "relaxed_in": "r²SCAN+rVV10", "starting_structure": "a calculated one from the Alexandria database"}, "ground_state": {"method": "r²SCAN+rVV10", "program": "our DFT code", "energy_above_hull_meV_per_atom": 58, "magnetic_order": "none"}, "notes_on_the_results": {"notes": ["Charges from +2 to −2 were calculated, in a supercell of 48 atoms whose images lie 10.5 Å apart. There, at one mean-value k-point, away from Γ, VASP relaxed 17 defect structures with PBEsol, and then, with r²SCAN+rVV10, the best at each charge that the defect held. A relaxation stops, often at its first step in the second functional, once it is predicted to gain under 4 meV more in the first or 8 meV in the second, and that gain is counted. One that runs out of steps may have up to 50 meV left. The size correction (after Kumagai and Oba) uses a static permittivity of 12.0 to 14.3 by axis, from our DFT code's perturbation theory with r²SCAN. That functional gives this crystal a direct gap of only 0.20 eV, so the permittivity is a rough one, from a coarse k-mesh that avoids the points of high symmetry.", "The band edges are HSE06's, by our DFT code, 0.5 eV apart. Aligned by the mean electrostatic potential, HSE06's valence-band top lies 0.27 eV below r²SCAN+rVV10's, and its conduction-band bottom 0.11 eV above r²SCAN+rVV10's, whose gap is 0.15 eV with the supercell's settings. These values leave out spin–orbit coupling, which narrows the ground state's gap by 0.09 eV. Unless it is said below, a deep level stays put while those edges move, so its depth changes by that edge's shift.", "The defect's levels aren't settled, since at a charge of −2 the whole cell rearranged. Started from the same rearrangement, the perfect supercell gains nothing that matters in PBEsol, so the rearrangement is the defect's own, and reaches too far for this cell.", "The study goes on without counting those runs of the defect, so none of the numbers below is settled. That leaves no calculated state at a charge of −2, though one there may be stable. It may lie far lower, so any formation energy below may be far too high, and any charge beyond those that were calculated is a guess. The states that are counted give no level in the gap.", "At a charge of 0, it has 2 Ag at 2.76 Å and 2 Sn at 2.79 to 2.83 Å, where Se had 2 Sn at 2.63 to 2.67 Å and 2 Ag at 2.66 Å.", "Formation energy, not settled: 0.00 eV with the Fermi level in mid-gap (0.00 eV at the valence-band top and 0.00 eV at the conduction-band bottom), under the conditions of growth that favour the defect most, with chemical potentials, counted from the elements at 0 K, of 0.00 eV for Te and −0.31 eV for Se, in equilibrium with elemental Te, solid Ag₂Te from the Materials Project, solid SnSe₂ from the Materials Project and solid AgSnTe₂ (structure by analogy). These energies put the crystal 58 meV per atom above its competing phases of other formulas, so it is taken as level with them, which narrows the chemical potentials' range or fixes them.", "These further numbers aren't settled. A state at a charge of −2 isn't counted, since the whole cell rearranged. If it is counted, then by r²SCAN+rVV10's own states, at 0 and −2, the uncounted state at a charge of −2 misses being stable by 0.71 eV."], "on_the_method": {"known_error": "This sort of defect wasn't checked systematically, but donors' levels deeper than 0.1 eV were 0.4 eV from measured ones on average, and anion vacancies' 0.6 eV; formation energies were 0.5 eV off for Schottky and Frenkel pairs, nearly all in halides, and a like calculation of neutral oxygen vacancies was 0.8 eV off."}}, "run_times": {"this_property": ["Our DFT code, r²SCAN single point, 2 runs (12 atoms): 32 s (36 k-points) and 43 s (5×5×5 k-mesh) on 4 vCPUs (Intel Xeon).", "Our DFT code, r²SCAN single point with band energies, 2 runs (12 atoms, 72 k-points): 37 s (bands at 11 k-points) and 3.5 min (bands at 76 k-points) on 4 vCPUs.", "Our DFT code, HSE06 single point with band energies, 2 runs (12 atoms, 48 k-points): 4.6 min (bands at 2 k-points) and 5.1 min (bands at 4 k-points) on 16 vCPUs (AMD EPYC).", "Our DFT code, HSE06 single point (12 atoms, 48 k-points): 3.4 min on 16 vCPUs (AMD EPYC).", "Our DFT code, r²SCAN single point with band energies (12 atoms, 64 k-points, bands at 4 k-points): 21 s on 4 vCPUs (AMD EPYC).", "Our DFT code, r²SCAN DFPT permittivity and Born charges with their ground state (12 atoms, 3×3×3 k-mesh): 3.4 min on 16 vCPUs (AMD EPYC).", "Our DFT code, r²SCAN DFPT Γ-point phonons with their ground state (12 atoms, 3×3×3 k-mesh): 40 min on 16 vCPUs (AMD EPYC).", "pydefect, finite-size charge corrections, 14 runs: 2 to 3 s each on 4 vCPUs (AMD EPYC), summing to 31 s.", "Its runs, timed or not, include those on the perfect crystal, and any on an element, but not those behind its hull of competing phases."]}}